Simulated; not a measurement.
{"series": "A film of tetragonal (P4mm) KNbO₃ (001), 17 cation planes thick, ending in NbO₂, at the polar bulk's lattice, between two like electrodes", "what_changes": "both electrodes", "about": "These values are gathered from the members' own records, and the series may have further members that aren't given here. A pair of members is compared in the methods that have both. The methods disagree on it if two put it in opposite orders, each by more than any stated margin, and it's otherwise too close to tell if one is within that margin. Signs are counted likewise. A percentage is null where the mean size is within the margin. Agreement between methods doesn't show that they're right.", "quantities": [{"quantity": "the upward polarisation in the film's middle, as a share of the bulk's at the same strain, after relaxing from the upward state", "methods_and_checks": ["Each is a shorted, periodic stack at 0 K, relaxed in r²SCAN+rVV10 in VASP from one domain, with interfaces that the learned potential PET-MAD proposed. The other methods are single points on that structure. The electrodes are strained onto the film, by amounts and in cells that can differ between members. An alloy is one ordered arrangement. A stack with an electrode of pure Fe, Co or Ni has collinear spin, and any other has no spin, even if it's magnetic. The barriers' changes on switching also miss our mark. Eight are a mean of 0.7 eV (130%) from measured ones, which is worse than guessing no change. SrRuO₃'s screening length on BaTiO₃ is 2.1 and 3.4 times two measured ones. An electrode twice as thick moved two stacks' changes by 0.05 eV (14 and 10%). Faces of nearly the same energy can have very different barriers, and the search can miss a lower one. Between HfO₂, Hf₀.₅Zr₀.₅O₂ and ZrO₂ on one electrode, beyond the usual shift between those films, 30% of the barriers differed by over 0.25 eV (14% of their mean), and the worst by 2.5 eV, which can reverse the change on switching. So such a difference may come from the face that was found, and not from the film or electrode."], "members": [{"member": "Ag(001)", "note": "Its cell has 16 Å², with an electrode strained by up to 3%. Polarised upwards: Its polar displacements reverse part of the way across, and point inwards on both sides, so its polarisation and field are only means over two opposed domains. It has doubts on the k-mesh and a rough line-up. "}, {"member": "Al(001)", "note": "Its cell has 16 Å², with an electrode strained by up to 0%. It has doubts on the k-mesh. ", "r²SCAN+rVV10": 0.94}, {"member": "Au(001)", "note": "Its cell has 16 Å², with an electrode strained by up to 3%. Polarised upwards: Its polar displacements reverse part of the way across, and point inwards on both sides, so its polarisation and field are only means over two opposed domains. It has doubts on the k-mesh and a rough line-up. "}, {"member": "Co-ended CoAl(001)", "note": "Its cell has 16 Å², with an electrode strained by up to 0%. It has doubts on the k-mesh. "}, {"member": "Fe(001)", "note": "Its cell has 16 Å², with an electrode strained by up to 2%. It has doubts on the k-mesh. ", "r²SCAN+rVV10": 0.61}, {"member": "Ir(001)", "note": "Its cell has 16 Å², with an electrode strained by up to 3%. It has doubts on the k-mesh. "}, {"member": "Ir-ended IrAl(001)", "note": "Its cell has 16 Å², with an electrode strained by up to 6%. It has doubts on the k-mesh. "}, {"member": "LaO-ended LaNiO₃(001)", "note": "Its cell has 16 Å², with an electrode strained by up to 5%. Polarised upwards: Its polar displacements reverse part of the way across, and point inwards on both sides, so its polarisation and field are only means over two opposed domains. It has doubts on the k-mesh and a rough line-up. "}, {"member": "Ni-ended NiAl(001)", "note": "Its cell has 16 Å², with an electrode strained by up to 2%. It has doubts on the k-mesh. ", "r²SCAN+rVV10": 0.81}, {"member": "Pd(001)", "note": "Its cell has 16 Å², with an electrode strained by up to 2%. It has doubts on the k-mesh. ", "r²SCAN+rVV10": 0.81}, {"member": "Pt(001)", "note": "Its cell has 16 Å², with an electrode strained by up to 1%. It has doubts on the k-mesh. "}, {"member": "Rh(001)", "note": "Its cell has 16 Å², with an electrode strained by up to 5%. It has doubts on the k-mesh. "}, {"member": "Rh-ended RhAl(001)", "note": "Its cell has 16 Å², with an electrode strained by up to 6%. It has doubts on the k-mesh. ", "r²SCAN+rVV10": 0.81}, {"member": "Ru-ended RuAl(001)", "note": "Its cell has 16 Å², with an electrode strained by up to 6%. It has doubts on the k-mesh. "}, {"member": "SrO-ended SrIrO₃(001)", "note": "Its cell has 16 Å², with an electrode strained by up to 0%. It has doubts on the k-mesh. "}, {"member": "SrO-ended SrMoO₃(001)", "note": "Its cell has 16 Å², with an electrode strained by up to 0%. Polarised upwards: Its polar displacements reverse part of the way across, and point inwards on both sides, so its polarisation and field are only means over two opposed domains. It has doubts on the k-mesh and a rough line-up. "}, {"member": "SrO-ended SrNbO₃(001)", "note": "Its cell has 16 Å², with an electrode strained by up to 1%. Polarised upwards: Its polar displacements reverse part of the way across, and point inwards on both sides, so its polarisation and field are only means over two opposed domains. It has doubts on the k-mesh and a rough line-up. "}, {"member": "SrO-ended SrRuO₃(001)", "note": "Its cell has 16 Å², with an electrode strained by up to 1%. It has doubts on the k-mesh and spin. "}, {"member": "SrO-ended SrVO₃(001)", "note": "Its cell has 16 Å², with an electrode strained by up to 4%. It has doubts on the k-mesh. "}, {"member": "TiC(001)", "note": "Its cell has 16 Å², with an electrode strained by up to 8%. It has doubts on the k-mesh. ", "r²SCAN+rVV10": 0.8}, {"member": "TiN(001)", "note": "Its cell has 16 Å², with an electrode strained by up to 6%. It has doubts on the k-mesh. "}, {"member": "V(001)", "note": "Its cell has 16 Å², with an electrode strained by up to 6%. It has doubts on the k-mesh and spin. ", "r²SCAN+rVV10": 0.76}, {"member": "VN(001)", "note": "Its cell has 16 Å², with an electrode strained by up to 3%. It has doubts on the k-mesh. ", "r²SCAN+rVV10": 0.94}]}, {"quantity": "the electron barrier at the top electrode, with the polarisation pointing towards it, with HSE06's band edges, in eV", "methods_and_checks": ["Each is a shorted, periodic stack at 0 K, relaxed in r²SCAN+rVV10 in VASP from one domain, with interfaces that the learned potential PET-MAD proposed. The other methods are single points on that structure. The electrodes are strained onto the film, by amounts and in cells that can differ between members. An alloy is one ordered arrangement. A stack with an electrode of pure Fe, Co or Ni has collinear spin, and any other has no spin, even if it's magnetic. A barrier is the distance from the Fermi level to the film's band edge, extrapolated to its outermost cations along the straight line of the electrostatic potential at its middle's atoms, whose slope is the field. In a polar (001) fluorite that line is fitted with a tail from each face, which falls to 31% a plane, so its field is the one that the middle would have without the faces' distortions. The values with HSE06's edges are r²SCAN+rVV10's, moved by HSE06's shift of the edge in the film's bulk, so for one bulk their changes are r²SCAN+rVV10's own. These ideal interfaces miss our marks against measured ones, which are rough, oxidised and full of defects. Our 52 barriers with HSE06's edges are a mean of 0.6 eV (28%) off, counting three that we couldn't calculate as wholly wrong, and their changes between electrodes 0.47 eV (94%), with 71% of signs right. In GaN the Fermi level always came out too near the valence band, by up to 1.2 eV. In our own tests, HSE06 in the whole stack differed from its edges alone by a mean of 0.15 eV, and by up to 0.7 (25%). An electrode twice as thick moved two stacks' barriers by up to 0.07 eV (3%), and Quantum ESPRESSO matched VASP's PBEsol barriers to a mean of 0.01 eV (under 1%). Faces of nearly the same energy can have very different barriers, and the search can miss a lower one. Between HfO₂, Hf₀.₅Zr₀.₅O₂ and ZrO₂ on one electrode, beyond the usual shift between those films, 30% of the barriers differed by over 0.25 eV (14% of their mean), and the worst by 2.5 eV, which can reverse the change on switching. So such a difference may come from the face that was found, and not from the film or electrode."]}, {"quantity": "the electron barrier at the top electrode, with the polarisation pointing towards it, in eV", "methods_and_checks": ["Each is a shorted, periodic stack at 0 K, relaxed in r²SCAN+rVV10 in VASP from one domain, with interfaces that the learned potential PET-MAD proposed. The other methods are single points on that structure. The electrodes are strained onto the film, by amounts and in cells that can differ between members. An alloy is one ordered arrangement. A stack with an electrode of pure Fe, Co or Ni has collinear spin, and any other has no spin, even if it's magnetic. A barrier is the distance from the Fermi level to the film's band edge, extrapolated to its outermost cations along the straight line of the electrostatic potential at its middle's atoms, whose slope is the field. In a polar (001) fluorite that line is fitted with a tail from each face, which falls to 31% a plane, so its field is the one that the middle would have without the faces' distortions. These ideal interfaces miss our marks against measured ones, which are rough, oxidised and full of defects. Our 52 barriers with HSE06's edges are a mean of 0.6 eV (28%) off, counting three that we couldn't calculate as wholly wrong, and their changes between electrodes 0.47 eV (94%), with 71% of signs right. In GaN the Fermi level always came out too near the valence band, by up to 1.2 eV. In our own tests, HSE06 in the whole stack differed from its edges alone by a mean of 0.15 eV, and by up to 0.7 (25%). An electrode twice as thick moved two stacks' barriers by up to 0.07 eV (3%), and Quantum ESPRESSO matched VASP's PBEsol barriers to a mean of 0.01 eV (under 1%). Faces of nearly the same energy can have very different barriers, and the search can miss a lower one. Between HfO₂, Hf₀.₅Zr₀.₅O₂ and ZrO₂ on one electrode, beyond the usual shift between those films, 30% of the barriers differed by over 0.25 eV (14% of their mean), and the worst by 2.5 eV, which can reverse the change on switching. So such a difference may come from the face that was found, and not from the film or electrode."]}, {"quantity": "the electron barrier at the top electrode, with the polarisation pointing away from it, with HSE06's band edges, in eV", "methods_and_checks": ["Each is a shorted, periodic stack at 0 K, relaxed in r²SCAN+rVV10 in VASP from one domain, with interfaces that the learned potential PET-MAD proposed. The other methods are single points on that structure. The electrodes are strained onto the film, by amounts and in cells that can differ between members. An alloy is one ordered arrangement. A stack with an electrode of pure Fe, Co or Ni has collinear spin, and any other has no spin, even if it's magnetic. A barrier is the distance from the Fermi level to the film's band edge, extrapolated to its outermost cations along the straight line of the electrostatic potential at its middle's atoms, whose slope is the field. In a polar (001) fluorite that line is fitted with a tail from each face, which falls to 31% a plane, so its field is the one that the middle would have without the faces' distortions. The values with HSE06's edges are r²SCAN+rVV10's, moved by HSE06's shift of the edge in the film's bulk, so for one bulk their changes are r²SCAN+rVV10's own. These ideal interfaces miss our marks against measured ones, which are rough, oxidised and full of defects. Our 52 barriers with HSE06's edges are a mean of 0.6 eV (28%) off, counting three that we couldn't calculate as wholly wrong, and their changes between electrodes 0.47 eV (94%), with 71% of signs right. In GaN the Fermi level always came out too near the valence band, by up to 1.2 eV. In our own tests, HSE06 in the whole stack differed from its edges alone by a mean of 0.15 eV, and by up to 0.7 (25%). An electrode twice as thick moved two stacks' barriers by up to 0.07 eV (3%), and Quantum ESPRESSO matched VASP's PBEsol barriers to a mean of 0.01 eV (under 1%). Faces of nearly the same energy can have very different barriers, and the search can miss a lower one. Between HfO₂, Hf₀.₅Zr₀.₅O₂ and ZrO₂ on one electrode, beyond the usual shift between those films, 30% of the barriers differed by over 0.25 eV (14% of their mean), and the worst by 2.5 eV, which can reverse the change on switching. So such a difference may come from the face that was found, and not from the film or electrode."]}, {"quantity": "the electron barrier at the top electrode, with the polarisation pointing away from it, in eV", "methods_and_checks": ["Each is a shorted, periodic stack at 0 K, relaxed in r²SCAN+rVV10 in VASP from one domain, with interfaces that the learned potential PET-MAD proposed. The other methods are single points on that structure. The electrodes are strained onto the film, by amounts and in cells that can differ between members. An alloy is one ordered arrangement. A stack with an electrode of pure Fe, Co or Ni has collinear spin, and any other has no spin, even if it's magnetic. A barrier is the distance from the Fermi level to the film's band edge, extrapolated to its outermost cations along the straight line of the electrostatic potential at its middle's atoms, whose slope is the field. In a polar (001) fluorite that line is fitted with a tail from each face, which falls to 31% a plane, so its field is the one that the middle would have without the faces' distortions. These ideal interfaces miss our marks against measured ones, which are rough, oxidised and full of defects. Our 52 barriers with HSE06's edges are a mean of 0.6 eV (28%) off, counting three that we couldn't calculate as wholly wrong, and their changes between electrodes 0.47 eV (94%), with 71% of signs right. In GaN the Fermi level always came out too near the valence band, by up to 1.2 eV. In our own tests, HSE06 in the whole stack differed from its edges alone by a mean of 0.15 eV, and by up to 0.7 (25%). An electrode twice as thick moved two stacks' barriers by up to 0.07 eV (3%), and Quantum ESPRESSO matched VASP's PBEsol barriers to a mean of 0.01 eV (under 1%). Faces of nearly the same energy can have very different barriers, and the search can miss a lower one. Between HfO₂, Hf₀.₅Zr₀.₅O₂ and ZrO₂ on one electrode, beyond the usual shift between those films, 30% of the barriers differed by over 0.25 eV (14% of their mean), and the worst by 2.5 eV, which can reverse the change on switching. So such a difference may come from the face that was found, and not from the film or electrode."]}, {"quantity": "the top electrode's electron barrier with the polarisation pointing away from it, less that with it pointing towards it, in eV", "methods_and_checks": ["Each is a shorted, periodic stack at 0 K, relaxed in r²SCAN+rVV10 in VASP from one domain, with interfaces that the learned potential PET-MAD proposed. The other methods are single points on that structure. The electrodes are strained onto the film, by amounts and in cells that can differ between members. An alloy is one ordered arrangement. A stack with an electrode of pure Fe, Co or Ni has collinear spin, and any other has no spin, even if it's magnetic. A barrier is the distance from the Fermi level to the film's band edge, extrapolated to its outermost cations along the straight line of the electrostatic potential at its middle's atoms, whose slope is the field. In a polar (001) fluorite that line is fitted with a tail from each face, which falls to 31% a plane, so its field is the one that the middle would have without the faces' distortions. A cubic electrode on a perovskite starts from one registry in both polarities, and otherwise each polarity has its own lowest interfaces. A change in their bonding can outweigh the imperfect screening, and reverse the sign. The barriers' changes on switching also miss our mark. Eight are a mean of 0.7 eV (130%) from measured ones, which is worse than guessing no change. SrRuO₃'s screening length on BaTiO₃ is 2.1 and 3.4 times two measured ones. An electrode twice as thick moved two stacks' changes by 0.05 eV (14 and 10%). Faces of nearly the same energy can have very different barriers, and the search can miss a lower one. Between HfO₂, Hf₀.₅Zr₀.₅O₂ and ZrO₂ on one electrode, beyond the usual shift between those films, 30% of the barriers differed by over 0.25 eV (14% of their mean), and the worst by 2.5 eV, which can reverse the change on switching. So such a difference may come from the face that was found, and not from the film or electrode."]}, {"quantity": "the top electrode's effective screening length, in Å", "methods_and_checks": ["Each is a shorted, periodic stack at 0 K, relaxed in r²SCAN+rVV10 in VASP from one domain, with interfaces that the learned potential PET-MAD proposed. The other methods are single points on that structure. The electrodes are strained onto the film, by amounts and in cells that can differ between members. An alloy is one ordered arrangement. A stack with an electrode of pure Fe, Co or Ni has collinear spin, and any other has no spin, even if it's magnetic. A barrier is the distance from the Fermi level to the film's band edge, extrapolated to its outermost cations along the straight line of the electrostatic potential at its middle's atoms, whose slope is the field. In a polar (001) fluorite that line is fitted with a tail from each face, which falls to 31% a plane, so its field is the one that the middle would have without the faces' distortions. The effective screening length is ε₀ times the barrier's change on switching, over the displacement field's. A cubic electrode on a perovskite starts from one registry in both polarities, and otherwise each polarity has its own lowest interfaces. A change in their bonding can outweigh the imperfect screening, and reverse the sign. The barriers' changes on switching also miss our mark. Eight are a mean of 0.7 eV (130%) from measured ones, which is worse than guessing no change. SrRuO₃'s screening length on BaTiO₃ is 2.1 and 3.4 times two measured ones. An electrode twice as thick moved two stacks' changes by 0.05 eV (14 and 10%). Faces of nearly the same energy can have very different barriers, and the search can miss a lower one. Between HfO₂, Hf₀.₅Zr₀.₅O₂ and ZrO₂ on one electrode, beyond the usual shift between those films, 30% of the barriers differed by over 0.25 eV (14% of their mean), and the worst by 2.5 eV, which can reverse the change on switching. So such a difference may come from the face that was found, and not from the film or electrode."]}, {"quantity": "the field along the polarisation, in MV/cm", "methods_and_checks": ["Each is a shorted, periodic stack at 0 K, relaxed in r²SCAN+rVV10 in VASP from one domain, with interfaces that the learned potential PET-MAD proposed. The other methods are single points on that structure. The electrodes are strained onto the film, by amounts and in cells that can differ between members. An alloy is one ordered arrangement. A stack with an electrode of pure Fe, Co or Ni has collinear spin, and any other has no spin, even if it's magnetic. A barrier is the distance from the Fermi level to the film's band edge, extrapolated to its outermost cations along the straight line of the electrostatic potential at its middle's atoms, whose slope is the field. In a polar (001) fluorite that line is fitted with a tail from each face, which falls to 31% a plane, so its field is the one that the middle would have without the faces' distortions. A cubic electrode on a perovskite starts from one registry in both polarities, and otherwise each polarity has its own lowest interfaces. A change in their bonding can outweigh the imperfect screening, and reverse the sign. The barriers' changes on switching also miss our mark. Eight are a mean of 0.7 eV (130%) from measured ones, which is worse than guessing no change. SrRuO₃'s screening length on BaTiO₃ is 2.1 and 3.4 times two measured ones. An electrode twice as thick moved two stacks' changes by 0.05 eV (14 and 10%). Faces of nearly the same energy can have very different barriers, and the search can miss a lower one. Between HfO₂, Hf₀.₅Zr₀.₅O₂ and ZrO₂ on one electrode, beyond the usual shift between those films, 30% of the barriers differed by over 0.25 eV (14% of their mean), and the worst by 2.5 eV, which can reverse the change on switching. So such a difference may come from the face that was found, and not from the film or electrode."]}]}